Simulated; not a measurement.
{"formula": "Sr2BiNiO6", "space_group": "I4/m", "property": "infrared spectrum", "method": {"name": "PBEsol+U (U = 6.2 eV on Ni), from the harmonic vibrations at Γ and the Born charges", "program": "dft", "known_error": "In our tests of r²SCAN on 200 measured infrared and Raman lines of 41 crystals, half of the frequencies were within 1.6% and nine in ten within 7%, soft ones worst, but no intensity was compared with a measurement; none of those tests was on a magnet or was in PBEsol+U."}, "notes": ["By symmetry, the optical modes are 3Ag + 3Bg + 3Eg, seen in Raman spectra alone; 4Au + 5Eu, seen in infrared spectra alone; and Bu, seen in neither.", "Only a few kinds of bond are examined in naming a mode's motion, so it may also stretch others.", "The lines are at their harmonic, transverse frequencies. Stability away from Γ wasn't calculated. Intensities are areas, averaged over directions and for a mole of the formula as it's written. A relative one has the largest as 100, and is null where symmetry forbids the line. Brackets give the direction of the field that is absorbed. Only the main shares of the kinetic energy are given.", "The values leave out spin–orbit coupling.", "The remaining notes are on the crystal's structure and ground state.", "In our tests on oxides, the gap in r²SCAN with a U missed measured ones by 0.5 eV on average, and was about as often too wide as too narrow.", "r²SCAN+U can choose the wrong magnetic order, or give one to a crystal that really has none."], "values": {"infrared_active_lines": 9, "strongest_line_cm-1": null}, "structure": {"cell": {"a": 5.524, "c": 8.447}, "sites": [["Sr", "4d", 0, 0.5, 0.25], ["Bi", "2a", 0, 0, 0], ["Ni", "2b", 0, 0, 0.5], ["O", "4e", 0, 0, 0.2448], ["O", "8h", 0.2052, 0.322, 0]], "relaxed_in": "r²SCAN+U (U = 2.4 eV on Ni)", "starting_structure": "a calculated one from the Alexandria database"}, "ground_state": {"method": "r²SCAN+U", "program": "dft", "energy_above_hull_meV_per_atom": 57, "magnetic_order": "ferromagnetic"}, "notes_on_the_results": {"notes": ["In r²SCAN+U the gap is under 0.3 eV, so the crystal was relaxed again in PBEsol+U, with a U of 6.2 eV on Ni. These results are for that crystal, and the structure that is given is the one from which it began. The new cell is 0.1% smaller, and its gap on the k-mesh is 0.23 eV. In PBEsol+U the gap is only 0.17 eV, under the 0.3 eV that we ask of an infrared spectrum. So the spectrum's numbers are only as calculated, and none but the number of lines counts as a value.", "The Born charges, as means over directions and each element's atoms, are 2.55 for Sr, 5.78 for Bi, 2.50 for Ni and −2.23 for O. A line's dipole needn't follow from the mean Born charges, since their principal values run from 3.31 to 7.02 for Bi and from −4.03 to −1.25 for O.", "The remaining notes are on the crystal's structure and ground state.", "The gap depends on the magnetic order: on the k-points of the final runs in r²SCAN+U, an order with opposed spins at +1.9 meV per Ni has a gap about 0.5 eV wider than the given order's."]}, "run_times": {"this_property": ["PBEsol+U single point, 6 runs (10 atoms, spin-polarised): from 7 s (4×4×4 k-mesh, light settings) to 31 s (8×8×8 k-mesh) on 4 vCPUs (Intel Xeon), summing to 89 s.", "PBEsol+U search for the lowest filling of the orbitals, 2 runs (10 atoms, 3×3×3 k-mesh, spin-polarised, light settings): 7 to 23 s each on 4 vCPUs (Intel Xeon).", "PBEsol+U relaxation (10 atoms, 144 k-points, spin-polarised, 6 steps): 37 s on 4 vCPUs (Intel Xeon).", "PBEsol+U single point with band energies (10 atoms, 300 k-points, bands at 150 k-points, spin-polarised): 6 s on 16 vCPUs (AMD EPYC).", "PBEsol+U single point with band energies, 2 runs (10 atoms, 300 k-points, spin-polarised): 20 s (bands at 19 k-points) and 22 s (bands at 30 k-points) on 4 vCPUs (Intel Xeon).", "PBEsol+U DFPT Γ-point phonons, permittivity and Born charges with their ground state (10 atoms, 300 k-points, further k-points of its own for the field's response, spin-polarised): 53 s on 16 vCPUs (AMD EPYC).", "Together these used 29 vCPU-minutes."]}}